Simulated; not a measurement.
{"formula": "Ba2InV3O11", "space_group": "P2_1/c", "property": "refractive index and optical absorption", "method": {"name": "r²SCAN by independent particles, moved to HSE06's gap, without excitons, local fields, phonons or spin–orbit coupling", "program": "dft", "known_error": "In our tests on 54 crystals with direct gaps over 1.2 eV, it missed the refractive index measured below the gap by 3% on average, while Abbe numbers were about a quarter too high, and absorption near the edge was often only half the measured."}, "notes": ["The onsets share the error of HSE06's gap. In our tests on 35 oxides of early transition metals to which it gave over 4 eV, HSE06's gap was always wider than the measured one, mostly an edge of absorption, by 1.0 eV on average.", "Coordinates of k are in the reciprocal axes of the conventional cell.", "The remaining notes are on the crystal's structure and ground state.", "In our tests on thirteen oxides of pentavalent V, the gap in r²SCAN was from 13% narrower than the measured one to 30% wider, and more often wider."], "caution": "The crystal's structure or ground state is in some doubt; see the notes after the results.", "values": {"refractive_index_at_long_wavelengths": 1.99, "electronic_permittivity": 3.97, "refractive_index_at_589_nm": 2.04, "refractive_index_at_589_nm_by_polarisation": {"along b": 2.03, "along c": 2.04, "perpendicular to the bc plane": 2.06}, "birefringence_at_long_wavelengths": 0.027, "birefringence_at_589_nm": 0.027, "abbe_number": 27, "onset_of_direct_absorption_at_1_per_μm_eV": 4.71, "onset_above_band_gap_eV": 0.07, "onset_of_direct_absorption_at_10_per_μm_eV": 5.04, "direct_absorption_at_589_nm_per_μm": 0, "efficiency_of_an_ideal_solar_cell_0.5_μm_thick_by_direct_absorption_percent": 0.0}, "structure": {"cell": {"a": 12.111, "b": 7.576, "c": 11.341, "beta": 103.51}, "sites": [["Ba", "4e", 0.0572, 0.2476, 0.3897], ["Ba", "4e", 0.2771, 0.7186, 0.9438], ["In", "4e", 0.4986, 0.5004, 0.7432], ["V", "4e", 0.1869, 0.0192, 0.1713], ["V", "4e", 0.1894, 0.0181, 0.6736], ["V", "4e", 0.4081, 0.2306, 0.9772], ["O", "4e", 0.1132, 0.561, 0.7667], ["O", "4e", 0.1164, 0.5639, 0.0419], ["O", "4e", 0.1263, 0.5571, 0.5344], ["O", "4e", 0.1296, 0.5595, 0.2803], ["O", "4e", 0.1625, 0.2493, 0.666], ["O", "4e", 0.2914, 0.1444, 0.448], ["O", "4e", 0.3257, 0.5462, 0.7168], ["O", "4e", 0.3285, 0.5452, 0.1981], ["O", "4e", 0.3714, 0.0216, 0.9705], ["O", "4e", 0.4889, 0.236, 0.366], ["O", "4e", 0.4907, 0.2326, 0.6271]], "relaxed_in": "r²SCAN", "starting_structure": "a calculated one from the Materials Project"}, "ground_state": {"method": "r²SCAN", "program": "dft", "energy_above_hull_meV_per_atom": 16, "magnetic_order": "none"}, "notes_on_the_results": {"notes": ["Every transition is moved up by 1.06 eV, which makes the least direct gap 4.64 eV, as in HSE06. That is also its band gap.", "The transition across r²SCAN's least direct gap, at the zone-boundary point k = (0.5, 0, 0), is forbidden or nearly so: its Kane energy 2|p|²/m is under 0.01 eV. The first transition at that point whose mean Kane energy is 1 eV or more lies 0.88 eV higher.", "The polarisations' onsets lie close together: their spread, from where one reaches 1 per μm to where all do, is 0.01 eV.", "Up to 12 eV, the mean ε₂, smoothed by 0.1 eV, has peaks of 4.5 at 6.1 eV, 5.4 at 8.6 eV and 4.1 at 9.8 eV.", "The remaining notes are on the crystal's structure and ground state.", "Started from a learned potential's guess instead, DFT relaxes the crystal into another form, with space group P2_1/c and 14.76 Å³ per atom, which is 17 meV per atom lower, and which the energy above the hull doesn't count."]}, "run_times": {"this_property": ["HSE06 single point with band energies (68 atoms, 9 k-points, bands at 10 k-points): 2.6 min on 32 vCPUs (Intel Xeon).", "r²SCAN single point with independent-particle optics (68 atoms, 16 k-points, 587 bands, k·p interpolation between the k-points): 4.3 min on 16 vCPUs (Intel Xeon).", "r²SCAN single point with independent-particle optics (68 atoms, 16 k-points, 1 k-point for the optics, 219 empty bands): 1.7 min on 16 vCPUs (Intel Xeon).", "Together these used 3.0 vCPU-hours."]}}